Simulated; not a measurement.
{"formula": "Y6RuIr5", "space_group": "Immm", "property": "Mössbauer parameters", "of": {"nucleus": "193Ir"}, "method": {"name": "r²SCAN", "program": "dft", "known_error": "These runs use's own PAW data, which differ from the ground state's."}, "notes": ["Spin–orbit coupling is left out, which can move the gradients at and beside Ir. In our tests it moved some heavy elements' by next to nothing, and Bi's in Bi₂Se₃ by over half."], "caution": "Some of these results are doubtful; see the notes after them.", "structure": {"cell": {"a": 4.817, "b": 6.841, "c": 14.45}, "sites": [["Y", "4g", 0, 0.2497, 0], ["Y", "8l", 0, 0.2502, 0.3337], ["Ru", "2b", 0, 0.5, 0.5], ["Ir", "2c", 0.5, 0.5, 0], ["Ir", "4i", 0, 0, 0.1656], ["Ir", "4j", 0.5, 0, 0.3326]], "relaxed_in": "r²SCAN", "starting_structure": "a guess, made by putting other elements into another crystal's structure, and relaxing or resizing it with learned potentials"}, "values": {"sites": {"Ir1": {"isomer_shift_mm_per_s": 1.33, "quadrupole_splitting_mm_per_s": -1.05, "Vzz_1e21_V_per_m2": -6.82, "asymmetry": 0.0, "Vzz_axis": "along b"}, "Ir2": {"isomer_shift_mm_per_s": 1.29, "quadrupole_splitting_mm_per_s": 0.75, "Vzz_1e21_V_per_m2": 4.87, "asymmetry": 0.03, "Vzz_axis": "along b"}, "Ir3": {"isomer_shift_mm_per_s": 1.29, "quadrupole_splitting_mm_per_s": 0.44, "Vzz_1e21_V_per_m2": 2.87, "asymmetry": 0.01, "Vzz_axis": "along b"}}, "mean_isomer_shift_mm_per_s": 1.3}, "ground_state": {"method": "r²SCAN", "program": "dft", "energy_above_hull_meV_per_atom": 10, "magnetic_order": "none", "kind_of_order_is_decided_in_this_method": false}, "notes_on_the_results": {"notes": ["The parameters are for atoms at rest. Velocities are for the γ ray of 73 keV. The splitting has the sign of eQVzz, for the ground level's tabulated quadrupole moment Q of +751 mb (Stone, IAEA, INDC(NDS)-0833, 2021). A site's number counts its element's sites in the structure's order.", "At Ir2, a coarser mesh of k-points changes the quadrupole splitting by 0.05 mm/s.", "At Ir3, a coarser mesh of k-points changes the quadrupole splitting by 0.05 mm/s.", "By Löwdin's projections in the DFT code, Ir1's d orbitals hold 8.12 electrons, and dxy + dx²−y² − (dxz + dyz)/2 − dz² is 0.00, with z along the axis of Vzz; Ir2's d orbitals hold 8.13 electrons, and dxy + dx²−y² − (dxz + dyz)/2 − dz² is −0.01, with z along the axis of Vzz; Ir3's d orbitals hold 8.14 electrons, and dxy + dx²−y² − (dxz + dyz)/2 − dz² is −0.01, with z along the axis of Vzz. These counts move charge from anions to cations, so they compare only between sites with like neighbours, and to about 0.03 electron. A positive imbalance makes Vzz more positive, but uneven p orbitals, which aren't counted, often outweigh it.", "The isomer shift is against Ir metal, from the density at the nucleus by a straight line that is fitted to the measured shifts of 7 sites. So few sites make the known error itself unsure, and five of them are complex ions, which we calculated in salts of our own choice."]}, "run_times": {"this_property": ["r²SCAN single point with electric field gradients (12 atoms, 960 k-points): 69 s on 4 vCPUs (Intel Xeon).", "r²SCAN single point with electric field gradients on a coarser k-mesh as a check (12 atoms, 432 k-points): 92 s on 4 vCPUs (Intel Xeon).", "r²SCAN single point (12 atoms, 432 k-points): 15 s on 16 vCPUs (AMD EPYC).", "Together these used 15 vCPU-minutes."]}}